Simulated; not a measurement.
{"formula": "Tm2Ni2Sn", "space_group": "P4/mbm", "property": "electron–phonon coupling and superconductivity", "method": {"name": "Harmonic phonons and their coupling to the electrons by linear response in r²SCAN, without spin–orbit coupling, and then the isotropic Eliashberg equations, with an assumed μ* of 0.13, the conventional value (arXiv:cond-mat/9604124), which we take at the phonons' root mean square energy", "program": "our DFT code", "known_error": "In our tests on 39 superconductors it gave 0.3 to 5.5 times the measured transition temperature, and typically 1.3 times, on 20 its λ was typically 1.5 times the value inferred from experiment, and a few metals that hardly superconduct, or don't, got transitions of up to 12 K, but no crystal in those tests has 4f moments."}, "notes": ["The mesh of phonons stands for a supercell 12 Å wide. The electrons' smearing of 0.4 eV, with which the phonons were calculated, can hide a weak charge-density wave. For the sums over the Fermi surface, the phonons and their coupling were interpolated onto a much denser mesh.", "Spin fluctuations are left out, and if they are strong here they would lower the transition, or remove it. The 4f moments of Tm, which would break the pairs and could remove any transition, are left out.", "In our test, V and two compounds of Ni got three to five times their measured transitions, and other crystals that are rich in V, Cr or Ni may too.", "A transition temperature of zero means that none was found down to 0.1 K.", "Our own script gets the gap at 0 K, which is Δ and not 2Δ, from the isotropic transition by Mitrović's fit, the coherence length from that gap, and the penetration depth from λ and the plasma energy, as means over directions for a crystal without defects.", "The remaining notes are on the crystal's structure and ground state.", "A real form can lie above another if it is made at high pressure or temperature. DFT can also misrank two forms, as r²SCAN puts rutile above anatase, and hcp Co above bcc.", "Tm is calculated as trivalent, with its 4f electrons held in the core, so their moment and levels are left out. Its PAW file is pslibrary's, regenerated with an added f projector that was set by agreement with VASP.", "The ground state's values with spin–orbit coupling are our DFT code's without it, plus the changes that VASP finds in r²SCAN, since our DFT code can't add it with our PAW files that hold 4f electrons in the core."], "caution": "Some of these results are doubtful; see the notes after them.", "structure": {"cell": {"a": 7.244, "c": 3.574}, "sites": [["Tm", "4g", 0.1726, 0.6726, 0], ["Ni", "4h", 0.3792, 0.8792, 0.5], ["Sn", "2b", 0, 0, 0.5]], "relaxed_in": "r²SCAN", "starting_structure": "a calculated one from the Materials Project"}, "values": {"electron_phonon_coupling_lambda": 0.39, "lambda_by_the_element_that_moves": {"Tm": 0.18, "Ni": 0.13, "Sn": 0.08}, "three_lowest_branches_share_of_lambda_percent": 18, "most_strongly_coupled_share_of_the_zone_that_gives_half_of_lambda_percent": 41, "superconducting_temperature_without_4f_moments_K": 0.17, "superconducting_temperature_at_other_mu_star_without_4f_moments_K": {"0.10": 0.42, "0.16": 0}, "superconducting_temperature_anisotropic_without_4f_moments_K": 0.28, "superconducting_temperature_by_mcmillans_formula_without_4f_moments_K": 0.19, "superconducting_temperature_by_allen_and_dynes_formula_without_4f_moments_K": 0.19, "superconducting_gap_without_4f_moments_meV": 0.025, "london_penetration_depth_without_4f_moments_nm": 54, "coherence_length_without_4f_moments_nm": 3000, "sommerfeld_coefficient_with_phonon_enhancement_mJ_per_K2_per_mol_of_formula_units": 8.9, "states_of_both_spins_at_fermi_level_per_eV_per_atom": 0.55, "plasma_energy_eV": 4.3, "root_mean_square_fermi_speed_1e6_m_per_s": 0.49, "coupling_weighted_logarithmic_mean_phonon_energy_meV": 12, "coupling_weighted_root_mean_square_phonon_energy_meV": 14, "lambda_times_mean_square_phonon_energy_meV2": 72, "phonon_energy_below_which_half_of_lambda_lies_meV": 12, "highest_phonon_energy_meV": 24}, "ground_state": {"method": "r²SCAN", "program": "our DFT code", "energy_above_hull_meV_per_atom": 18, "magnetic_order_without_4f_moments": "none"}, "notes_on_the_results": {"notes": ["The anisotropic transition temperature is from equations that let the gap vary over the Fermi surface, and follow the density of states away from the Fermi level. At a quarter of that temperature, the middle 90% of the states at the Fermi level have gaps of 0.023 to 0.055 meV, a spread of 87% of their mean. With a transition under 1 K, that spread is unsure, and isn't among the values.", "With an eighth of the points on the mesh for the Fermi surface, λ comes out within 1%, and the transition within 0.1 K. The full mesh's density of states is within 3% of the converged one. The phonons' own mesh wasn't refined. At q = (0.5, 0, 0) and q = (0.5, 0, 0.5) in the reciprocal axes of the cell that is given, where a distortion would double the primitive cell, the phonons are merely interpolated, so an instability there could be missed.", "The remaining notes are on the crystal's structure and ground state.", "The crystal lies 18 meV per atom above another structure of this formula, one built by analogy with a form of Tm₂Ni₂Pb, in space group Cmmm."]}, "run_times": {"this_property": ["Our DFT code, r²SCAN single point, 2 runs (10 atoms): 12 s (72 k-points) and 24 s (448 k-points) on 4 vCPUs.", "Our DFT code, r²SCAN relaxation (10 atoms, 192 k-points, 2 steps): 21 s on 4 vCPUs (AMD EPYC).", "Our DFT code, r²SCAN DFPT electron–phonon coupling with its ground state, Boltzmann resistivity and Eliashberg equations (10 atoms, 216 k-points, 8-point q-mesh, 4,096-point fine k- and q-mesh): 61 min on 60 vCPUs (Intel Xeon).", "Together these used 61 vCPU-hours."]}}